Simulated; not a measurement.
{"formula": "Ra2GdAg5S6", "space_group": "C2/m", "property": "Mössbauer parameters", "of": {"nucleus": "155Gd"}, "method": {"name": "r²SCAN", "program": "dft", "known_error": "In our tests its isomer shifts missed 17 measured ones by 0.02 mm/s on average, of a range of 0.7."}, "notes": ["The parameters are for atoms at rest. Velocities are for the γ ray of 86.5 keV. The coupling is eQVzz, for the ground level's tabulated quadrupole moment Q of +1270 mb (Stone, IAEA, INDC(NDS)-0833, 2021).", "The isomer shift is against a source in SmPd₃, from the density at the nucleus by a straight line that is fitted to the measured shifts of 17 sites. Thirteen of those sites are in closely related silicides, and none is in an oxide. In our tests on three metals, Vzz was 0.4 to 1.6 times the measured one.", "Spin–orbit coupling is left out, which can move the gradients at and beside Gd. In our tests it moved some heavy elements' by next to nothing, and Bi's in Bi₂Se₃ by over half.", "The gradients are those of the magnetic state, whose order, uneven filling of the orbitals or slight distortion can give a site a gradient or an asymmetry that the structure's symmetry forbids.", "The remaining notes are on the crystal's structure and ground state.", "Nearly all the compounds of Ra from which the hull is built are copies of like elements' compounds, so a missing competing phase is likelier than usual.", "The gap in r²SCAN is typically 20 to 30% too narrow, by our tests.", "r²SCAN can choose the wrong magnetic order, or give one to a crystal that really has none."], "structure": {"cell": {"a": 14.159, "b": 4.266, "c": 11.206, "beta": 94.17}, "sites": [["Ag", "2a", 0, 0, 0], ["Ag", "4i", 0.0219, 0, 0.2528], ["Ag", "4i", 0.3614, 0, 0.0412], ["Ra", "4i", 0.2514, 0, 0.7091], ["Gd", "2d", 0, 0.5, 0.5], ["S", "4i", 0.1244, 0, 0.4524], ["S", "4i", 0.1582, 0, 0.0927], ["S", "4i", 0.4193, 0, 0.2641]], "relaxed_in": "r²SCAN", "starting_structure": "a guess, made by putting other elements into another crystal's structure, with its cell estimated from like compounds, by learned potentials and a fit to DFT's volumes"}, "values": {"sites": {"Gd": {"isomer_shift_mm_per_s": 0.57, "quadrupole_coupling_mm_per_s": 2.7, "Vzz_1e21_V_per_m2": 6.13, "asymmetry": 0.48, "Vzz_axis": "at 66° to its shortest bond (to S)"}}}, "ground_state": {"method": "r²SCAN", "program": "dft", "energy_above_hull_meV_per_atom": 0, "magnetic_order": "antiferromagnetic"}, "notes_on_the_results": {"notes": ["No hyperfine field is given, since in our tests at Eu and Gd its contact part was 3 to 8 times the whole measured field."]}, "run_times": {"this_property": ["r²SCAN single point with electric field gradients (28 atoms, 72 k-points, spin-polarised): 4.0 min on 16 vCPUs (Intel Xeon)."]}}